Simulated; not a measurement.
{"series": "X–H → bare X + H in a nearby bond, in a cell of charge −1 (X is the site's own atom), at the dangling bond that H111 leaves in a stack of SiO₂ on Si(001) (model 3), and in stacks of the same bonding, by the channel's share of Ge", "what_changes": "the channel's share of Ge", "about": "These values are gathered from the members' own records, and the series may have further members that aren't given here. A pair of members is compared in the methods that have both. The methods disagree on it if two put it in opposite orders, each by more than any stated margin, and it's otherwise too close to tell if one is within that margin. Signs are counted likewise. A percentage is null where the mean size is within the margin. Agreement between methods doesn't show that they're right.", "quantities": [{"quantity": "the top's height over the separated reactants, with the site neutral, any molecule in the gas and any carrier at the band edge of the material that each member names, in eV", "methods_and_checks": [{"for": ["0%: a dangling bond on Si, backed by two Si and one O, with Si"], "about": "Plane-wave PAW DFT, with waves that fade out about a cutoff of 510 eV and end at 561, the one k-point (¼, ¼, ¼) and 0.01 eV of Gaussian smearing. A learned potential proposed each route, and r²SCAN and HSE06 each relaxed its ends and its elastic band, unless a member's note says otherwise. The other hybrids are single points on HSE06's path, and the other functionals on r²SCAN's. Each member has its own lowest route, so the partner atoms can differ, as well as what the series changes. A route has a start and an end. Each is this route's own local minimum, with the reactants or the products side by side, and their lowest form can lie well under it. Against 10 measured activation energies of H₂'s reaction with dangling bonds and of the H's loss, with zero-point terms, HSE06 was 0.35 eV off on average (16% of their size). That missed our marks, but beat predicting no change between like cases. The others' mean misses were: HISS 0.36 eV (17%), r²SCAN 0.39 eV (18%). At the Si and Ge of a channel, its barriers counted from H₂ in the gas were on average 0.33 eV too low (21%), and its energies to free an H atom 0.48 eV too high (18%). Some of the measured barriers count from H₂ dissolved in the oxide, which could move that first error by 0.1 eV (6%) either way. Those are all in Si, SiGe, SiC or SiO₂, and no other material's, passivant's or step's energy was checked. For SiO₂ on Si(001) (model 3), the HSE06 barrier for holes from Si into amorphous SiO₂, as a mean over its interfaces, is 0.69 eV (15%) under the median of 4 laboratories' measurements. For SiO₂ on Si(001) (model 3), the HSE06 barrier for electrons from the valence edge of Si into amorphous SiO₂, as a mean over its interfaces, is 0.55 eV (13%) under the median of 2 laboratories' measurements. On SiO₂ on Si(001) (model 3): The disorder of so small a cell leaves a built-in field of about 0.5 V/nm in the film, in HSE06, which shifts its levels with depth."}, {"for": ["25%: a dangling bond on Si, backed by two Si and one O, with Si₀.₇₅Ge₀.₂₅"], "about": "Plane-wave PAW DFT, with waves that fade out about a cutoff of 510 eV and end at 561, the one k-point (¼, ¼, ¼) and 0.01 eV of Gaussian smearing. A learned potential proposed each route, and r²SCAN and HSE06 each relaxed its ends and its elastic band, unless a member's note says otherwise. The other hybrids are single points on HSE06's path, and the other functionals on r²SCAN's. Each member has its own lowest route, so the partner atoms can differ, as well as what the series changes. A route has a start and an end. Each is this route's own local minimum, with the reactants or the products side by side, and their lowest form can lie well under it. Against 10 measured activation energies of H₂'s reaction with dangling bonds and of the H's loss, with zero-point terms, HSE06 was 0.35 eV off on average (16% of their size). That missed our marks, but beat predicting no change between like cases. The others' mean misses were: HISS 0.36 eV (17%), r²SCAN 0.39 eV (18%). At the Si and Ge of a channel, its barriers counted from H₂ in the gas were on average 0.33 eV too low (21%), and its energies to free an H atom 0.48 eV too high (18%). Some of the measured barriers count from H₂ dissolved in the oxide, which could move that first error by 0.1 eV (6%) either way. Those are all in Si, SiGe, SiC or SiO₂, and no other material's, passivant's or step's energy was checked. On SiO₂ on strained Si₀.₇₅Ge₀.₂₅(001): The disorder of so small a cell leaves a built-in field of about 0.5 V/nm in the film, in HSE06, which shifts its levels with depth. The alloy's order has two planes of pure Si and two of half Ge in turn, which a trend with depth will follow. The three planes beside interface 2 have no Ge."}, {"for": ["50%: a dangling bond on Si, backed by one Ge, one O and one Si, with Si₀.₅Ge₀.₅"], "about": "Plane-wave PAW DFT, with waves that fade out about a cutoff of 510 eV and end at 561, the one k-point (¼, ¼, ¼) and 0.01 eV of Gaussian smearing. A learned potential proposed each route, and r²SCAN and HSE06 each relaxed its ends and its elastic band, unless a member's note says otherwise. The other hybrids are single points on HSE06's path, and the other functionals on r²SCAN's. Each member has its own lowest route, so the partner atoms can differ, as well as what the series changes. A route has a start and an end. Each is this route's own local minimum, with the reactants or the products side by side, and their lowest form can lie well under it. Against 10 measured activation energies of H₂'s reaction with dangling bonds and of the H's loss, with zero-point terms, HSE06 was 0.35 eV off on average (16% of their size). That missed our marks, but beat predicting no change between like cases. The others' mean misses were: HISS 0.36 eV (17%), r²SCAN 0.39 eV (18%). At the Si and Ge of a channel, its barriers counted from H₂ in the gas were on average 0.33 eV too low (21%), and its energies to free an H atom 0.48 eV too high (18%). Some of the measured barriers count from H₂ dissolved in the oxide, which could move that first error by 0.1 eV (6%) either way. Those are all in Si, SiGe, SiC or SiO₂, and no other material's, passivant's or step's energy was checked. For SiO₂ on strained Si₀.₅Ge₀.₅(001), the HSE06 barrier for electrons from Si₀.₅Ge₀.₅ into amorphous SiO₂, as a mean over its interfaces, is 0.70 eV (23%) under one laboratory's measurement. On SiO₂ on strained Si₀.₅Ge₀.₅(001): The disorder of so small a cell leaves a built-in field of about 0.5 V/nm in the film, in HSE06, which shifts its levels with depth."}], "members": [{"member": "0%: a dangling bond on Si, backed by two Si and one O, with Si", "note": "In HSE06 the path passes a well of at least 1.72 eV, which may come from a detour of the band, and only one of its tops was climbed. In r²SCAN the path passes a well of at least 1.55 eV, which may come from a detour of the band, and only one of its tops was climbed. In r²SCAN another route's end, with the products placed otherwise, lies 0.06 eV under this one's, so the barrier from there is that much higher.", "HSE06": 3.17, "HISS": 3.48, "r²SCAN": 3.11}, {"member": "25%: a dangling bond on Si, backed by two Si and one O, with Si₀.₇₅Ge₀.₂₅", "note": "In HSE06 the path passes a well of at least 1.94 eV, which may come from a detour of the band, and only one of its tops was climbed. In r²SCAN the path passes a well of at least 1.55 eV, which may come from a detour of the band, and only one of its tops was climbed. In r²SCAN another route's end, with the products placed otherwise, lies 0.06 eV under this one's, so the barrier from there is that much higher.", "HSE06": 3.12, "HISS": 3.44, "r²SCAN": 3.06}, {"member": "50%: a dangling bond on Si, backed by one Ge, one O and one Si, with Si₀.₅Ge₀.₅", "note": "In HSE06 the path passes a well of at least 0.27 eV, so it is more than one step, and only one of its tops was climbed. In r²SCAN the path passes a well of at least 1.66 eV, which may come from a detour of the band, and only one of its tops was climbed. In r²SCAN another route's end, with the products placed otherwise, lies 0.06 eV under this one's, so the barrier from there is that much higher.", "HSE06": 3.01, "HISS": 3.26, "r²SCAN": 3.0}], "agreement": {"margin": 0.05, "all methods": {"on_each_member's_sign": {"agree": 3, "disagree": 0}, "on_each_pair's_order": {"agree": 2, "disagree": 0, "too_close_to_tell": 1}}, "HISS against HSE06": {"on_each_member's_sign": {"agree": 3, "disagree": 0}, "on_each_pair's_order": {"agree": 2, "disagree": 0, "too_close_to_tell": 1}, "mean_difference": 0.293, "mean_absolute_difference_as_percent_of_the_mean_size": 9.5, "mean_absolute_difference_in_changes_between_members_as_percent_of_their_mean_size": 43.7}, "r²SCAN against HSE06": {"on_each_member's_sign": {"agree": 3, "disagree": 0}, "on_each_pair's_order": {"agree": 2, "disagree": 0, "too_close_to_tell": 1}, "mean_difference": -0.0433, "mean_absolute_difference_as_percent_of_the_mean_size": 1.4, "mean_absolute_difference_in_changes_between_members_as_percent_of_their_mean_size": 31.3}}}]}